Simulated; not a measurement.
{"material": "amorphous Sb₂₄Ga₈Te₆₈", "family": "chalcogenide glasses", "design": {"Ge": 0, "As": 0, "Sb": 24, "Si": 0, "Ga": 8, "chalcogens": {"Te": 100}}, "nominal_atomic_percent": {"Sb": 24, "Ga": 8, "Te": 68.0}, "method": "One small cell of this glass, which a learned potential quenched from the melt. r²SCAN-D3 in the DFT code relaxed the atoms without spin, in a cell whose volume the potential had set, and HSE06 was run on the result. A gap lies between a cell's highest filled and lowest empty levels at Γ. The gap without tail states leaves about four orbitals per hundred atoms out of each band. The formation energy is from the elements' crystals, with no correction. The quench is many orders of magnitude faster than any real melt's, and the glass has no hydrogen or pores, so a deposited film may be denser or lighter. This composition may crystallise or unmix when it is really melted. In tests r²SCAN-D3 lowered the potential's resting cells by 20 to 75 meV/atom, so the potential's structures are approximate. No glass with Sb and without Ge was compared with measurements. In such selenides this potential has given Sb four Se at 2.72 Å, where measured Ge–Ga–Sb–Se glasses have three at 2.58 Å, so this network may be its artefact.", "check_against_measurements": "None of these values has been checked against measurements.", "atoms_in_the_cell": {"Ga": 7, "Sb": 19, "Te": 55}, "shows_crystalline_order": false, "formation_energy_ev_per_atom": -0.079, "r2scan_gap_ev": 0.482, "r2scan_gap_without_tail_states_ev": 1.099, "hse06_gap_ev": 0.695, "hse06_gap_without_tail_states_ev": 1.387, "relaxation": {"converged": true, "steps": 32, "energy_change_ev": -3.401, "largest_force_left_ev_per_angstrom": 0.053}, "structure_from_the_learned_potential": {"cubic_cell_side_angstrom": 14.072, "positions_angstrom": {"Ga": [[3.376, 10.8, 10.253], [0.764, 10.063, 5.66], [13.736, 10.301, 9.9], [1.597, 12.951, 3.659], [8.196, 11.263, 11.976], [1.258, 4.185, 8.069], [1.672, 2.791, 4.411]], "Sb": [[13.298, 9.574, 1.778], [1.469, 6.795, 11.256], [7.663, 1.984, 6.533], [11.78, 13.41, 12.286], [5.407, 7.981, 11.936], [12.666, 3.551, 11.617], [5.844, 5.081, 8.644], [12.648, 6.019, 5.087], [5.324, 12.438, 6.327], [0.181, 1.084, 0.961], [7.871, 0.333, 14.054], [9.345, 5.526, 12.598], [8.319, 9.579, 6.575], [4.359, 1.129, 9.269], [3.465, 12.882, 0.153], [5.848, 3.979, 0.6], [5.985, 9.882, 3.227], [12.109, 1.801, 5.042], [8.93, 12.827, 3.948]], "Te": [[2.432, 8.529, 4.21], [0.609, 7.199, 2.539], [5.429, 12.327, 9.499], [7.302, 9.747, 9.953], [1.932, 6.093, 6.342], [6.847, 11.75, 0.113], [13.309, 5.356, 9.39], [11.687, 8.096, 6.942], [6.299, 5.28, 11.49], [10.322, 9.783, 12.589], [13.502, 3.499, 3.163], [0.73, 12.902, 13.376], [12.492, 10.275, 4.442], [11.332, 4.043, 6.658], [4.786, 1.325, 6.451], [5.517, 9.282, 6.024], [1.948, 12.327, 6.161], [3.151, 6.958, 13.655], [8.694, 3.744, 0.7], [11.277, 11.15, 9.546], [10.969, 11.712, 0.489], [13.278, 1.127, 9.99], [10.905, 7.843, 1.488], [2.908, 1.006, 2.855], [8.865, 13.795, 11.404], [3.145, 4.001, 9.896], [11.894, 12.58, 7.241], [1.329, 12.285, 9.716], [10.269, 6.086, 3.58], [1.638, 2.71, 12.762], [2.479, 4.343, 0.719], [0.94, 1.917, 6.779], [6.941, 2.44, 9.359], [5.934, 6.968, 2.194], [3.574, 10.393, 12.83], [5.455, 1.472, 13.179], [2.611, 10.985, 2.197], [8.443, 6.275, 7.811], [3.353, 8.201, 9.541], [8.254, 12.597, 6.753], [6.117, 12.995, 3.471], [0.266, 8.615, 7.887], [13.905, 8.942, 12.125], [7.198, 4.636, 5.551], [5.815, 2.965, 3.286], [7.397, 7.995, 0.129], [9.492, 1.675, 3.753], [13.135, 13.357, 3.065], [3.512, 4.644, 4.52], [9.972, 3.503, 10.713], [8.798, 9.656, 3.707], [11.605, 1.598, 14.005], [12.077, 5.793, 13.62], [10.971, 0.912, 8.42], [9.445, 7.771, 10.187]]}}, "structure_relaxed_by_dft": {"cubic_cell_side_angstrom": 14.072, "positions_angstrom": {"Ga": [[3.148, 10.7, 10.186], [1.035, 10.145, 5.537], [13.591, 10.26, 9.64], [2.083, 12.995, 3.562], [8.348, 11.286, 11.88], [1.35, 4.338, 7.741], [1.636, 2.813, 4.163]], "Sb": [[0.085, 11.284, 0.8], [1.464, 6.736, 11.019], [7.813, 2.075, 6.726], [11.876, 13.428, 12.21], [5.249, 7.868, 12.757], [12.586, 3.655, 11.541], [5.763, 5.128, 9.016], [12.863, 6.017, 4.805], [5.313, 12.254, 6.577], [0.239, 1.479, 0.803], [7.851, 0.536, 13.898], [9.111, 5.543, 12.496], [8.259, 9.329, 7.061], [4.331, 1.15, 9.375], [4.17, 12.534, 13.484], [5.923, 3.768, 0.885], [6.116, 9.174, 3.547], [12.256, 1.981, 5.484], [8.772, 12.658, 4.332]], "Te": [[2.315, 8.802, 3.791], [13.451, 7.907, 2.55], [5.339, 12.081, 9.742], [7.341, 9.536, 10.168], [2.153, 6.19, 6.068], [6.868, 11.646, 0.02], [13.561, 5.496, 9.228], [11.83, 8.298, 6.496], [5.849, 5.189, 12.022], [10.456, 9.887, 12.583], [13.411, 3.529, 3.088], [0.843, 13.379, 13.074], [12.508, 10.447, 4.684], [10.963, 4.194, 6.567], [4.929, 1.249, 6.536], [5.506, 9.052, 6.373], [2.067, 12.475, 6.112], [2.866, 7.291, 0.201], [8.686, 3.454, 0.57], [11.226, 11.136, 8.988], [11.06, 11.827, 0.505], [13.33, 1.306, 10.038], [10.832, 7.463, 1.67], [2.958, 1.183, 2.558], [8.974, 13.84, 11.312], [3.095, 3.814, 9.645], [12.02, 12.572, 6.739], [1.172, 12.223, 9.546], [10.245, 5.58, 3.976], [1.51, 3.185, 12.932], [2.499, 4.747, 1.226], [0.914, 1.985, 6.587], [6.862, 2.542, 9.719], [6.692, 6.254, 2.821], [2.781, 10.141, 12.709], [5.308, 1.463, 13.143], [3.072, 11.221, 1.885], [8.447, 6.372, 7.881], [3.195, 8.183, 9.212], [8.184, 12.638, 7.112], [6.03, 12.346, 3.608], [0.354, 8.606, 7.632], [13.561, 8.663, 11.688], [6.824, 4.74, 6.058], [5.975, 1.829, 3.151], [7.378, 7.832, 0.63], [8.778, 1.595, 3.912], [13.518, 13.037, 2.977], [3.537, 4.597, 4.321], [9.944, 3.741, 10.449], [8.915, 9.435, 4.165], [11.616, 1.675, 13.798], [11.791, 5.767, 13.648], [11.226, 1.095, 8.278], [9.605, 7.798, 10.367]]}}, "run_times": ["a learned potential's quench at 0.5 K/ps in LAMMPS, 4 melts to a run, 4 runs (400 atoms): 4,505 to 4,630 s each on 4 vCPUs (AMD EPYC).", "a learned potential's quench of 6 small cells in LAMMPS (81 atoms): 193 s on 4 vCPUs (AMD EPYC).", "r²SCAN-D3 relaxation, 6 runs (81 to 82 atoms): 208 to 660 s each on 16 vCPUs (AMD EPYC).", "r²SCAN-D3 single point, 6 runs (81 to 82 atoms): 9 to 23 s each on 16 vCPUs (AMD EPYC, Intel Xeon).", "HSE06 single point, 6 runs (81 to 82 atoms): 34 to 90 s each on 16 vCPUs (AMD EPYC, Intel Xeon)."]}